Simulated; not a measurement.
{"material": "amorphous Si₆₉Y₂₆Al₅ oxynitride with 40% N", "family": "silicate glasses and oxynitrides", "design": {"base": "Si", "second": "Y", "second_percent": 26, "third": "Al", "third_percent": 5, "fourth": null, "fourth_percent": 0, "nitrogen": 40}, "nominal_atomic_percent": {"Al": 1.97, "N": 24.24, "O": 36.35, "Si": 27.19, "Y": 10.25}, "method": "The learned potential PET-MAD-S 1.6 cooled 6 melts of about 100 atoms (starting temperature 4000 to 4200 K) at 89 to 92 K/ps, with its pressure corrected to DFT's, to 45% of their starting temperature, and then to 300 K in a few ps. r²SCAN+rVV10 then relaxed each glass's atoms and volume at 0 K. Springs kept the hot anions from pairing. So fast a quench leaves more disorder than a real glass has, and the composition may really crystallise or unmix. VASP then calculated the cells in r²SCAN+rVV10 at one k-point, without spin. A cell counts as relaxed if no force is over 0.15 eV/Å. A learned potential proposes how the ions follow a strain or a field, and directions in which it slides are pinned. That can leave one cell's modulus a fifth too high. The moduli are Voigt's averages, an upper bound. Neighbours are counted within 1.32 times the cation's usual distance to its three nearest anions, and their means are over the cations. The mean bond length averages each kind of bond's median. The formation energy is from the elements' crystals and molecules, whose runs had their own cutoff and k-meshes, with no correction. The electrons' responses are plain r²SCAN's. The spectrum is of independent electrons on a finer mesh, with the empty bands raised by HSE06's shift. Tauc's line is fitted where α is 30,000 to 200,000 per cm, and no gap is given where it ends well below the cells' lowest transitions. The index is at 633 nm, from ε∞ in a finite field, with that spectrum's dispersion.", "check_against_measurements": {"summary": "Against measurements on dense films and bulk glasses of oxides and oxynitrides, this method's mean error, and its root-mean-square error in a change, were: density 1% low and 5% (45 cases); Young's modulus 18% low and 21% (29 cases); index 1% high and 3% (34 cases); dielectric constant κ 3% low and 37% (76 cases); Tauc gap 13% low and 23% (31 cases, and 1 with no value). Over amorphous materials of all sorts, they were 1% high and 2% for 50 bond lengths, and 1% high and 13% for 53 coordination numbers. No formation energy or thermal conductivity was compared.", "properties": {"density": {"bar": "met", "least_change_taken_as_resolved": "12%"}, "Young's modulus": {"bar": "missed, with an error in a change of 21% (23% among films), against a bar of 11% and 64% for predicting no change", "least_change_taken_as_resolved": "26%"}, "refractive index": {"bar": "missed, with an error in a change of 4.1% among films, against a bar of 3.5% and 19% for predicting no change", "least_change_taken_as_resolved": "7%"}, "dielectric constant κ": {"bar": "missed, with an error in a change of 37% (45% among films), against a bar of 15% and 90% for predicting no change", "least_change_taken_as_resolved": "57%"}, "Tauc gap": {"bar": "missed, with an error in a change of 23%, against a bar of 9% and 39% for predicting no change", "least_change_taken_as_resolved": "26%"}, "mean bond length": {"bar": "missed, with an error in a change of 2.7% among films, against a bar of 2% and 22% for predicting no change", "least_change_taken_as_resolved": "4%"}, "mean coordination number": {"bar": "missed, with an error in a change of 13% (15% among films), against a bar of 10% and 69% for predicting no change", "least_change_taken_as_resolved": "17%"}}}, "density_g_per_cm3": {"mean": 3.513, "standard_error": 0.043, "cells": 6}, "youngs_modulus_gpa": {"mean": 128.058, "standard_error": 6.311, "cells": 6}, "refractive_index": {"mean": 1.865, "standard_error": 0.016, "cells": 4}, "static_dielectric_constant": {"mean": 10.05, "standard_error": 0.27, "cells": 4}, "tauc_gap_ev": {"mean": 4.767, "standard_error": 0.075, "cells": 4}, "mean_coordination": {"mean": 4.653, "standard_error": 0.028, "cells": 6}, "mean_bond_length_angstrom": {"mean": 1.937, "standard_error": 0.003, "cells": 6}, "formation_energy_ev_per_atom": {"mean": -2.403, "standard_error": 0.008, "cells": 6}, "reuss_lower_bound_on_youngs_modulus_gpa": 114.291, "neighbours": {"Al": {"N": {"number": 1.167, "median_distance_angstrom": 1.849}, "O": {"number": 3.0, "median_distance_angstrom": 1.791}}, "N": {"Al": {"number": 0.097, "median_distance_angstrom": 1.849}, "Si": {"number": 2.228, "median_distance_angstrom": 1.707}, "Y": {"number": 1.014, "median_distance_angstrom": 2.395}}, "O": {"Al": {"number": 0.165, "median_distance_angstrom": 1.791}, "Si": {"number": 1.505, "median_distance_angstrom": 1.651}, "Y": {"number": 1.147, "median_distance_angstrom": 2.367}}, "Si": {"N": {"number": 1.982, "median_distance_angstrom": 1.707}, "O": {"number": 2.012, "median_distance_angstrom": 1.651}}, "Y": {"N": {"number": 2.41, "median_distance_angstrom": 2.395}, "O": {"number": 4.098, "median_distance_angstrom": 2.367}}}, "spectrum": {"note": "Near and below the gap it includes the defect states that so fast a quench leaves.", "photon_energy_ev": [3.8, 4.3, 4.8, 5.3, 5.8, 6.3, 6.8, 7.3, 7.8], "epsilon_2": [0.0, 0.003, 0.02, 0.17, 0.465, 0.941, 1.42, 2.004, 2.419]}, "notes_on_the_results": {"remarks": ["HSE06's highest filled and lowest empty levels at Γ, which may be a defect's, lie 4.33, 4.64, 4.30, 4.32 eV apart in the cells. It puts the six levels on each side of the gap 0.98 eV further apart, on average, than r²SCAN does.", "Tauc's line is fitted to the cells' mean r²SCAN spectrum of independent electrons, raised by that much, where α is 30,000 to 200,000 cm⁻¹. α first reaches 10,000 cm⁻¹ at 5.15 eV and 100,000 cm⁻¹ at 6.05 eV.", "The cells' own indices are 1.824, 1.863, 1.898, 1.877, and those cells' mean density is 3.509 g/cm³."]}, "run_times": ["melt and quench on the learned potential PET-MAD-S 1.6 (with VASP's single points, to correct its pressure), 6 runs (99 to 104 atoms): 3,087 to 15,024 s each on 4 vCPUs (AMD EPYC, Intel Xeon).", "r²SCAN+rVV10 relaxation in VASP, 6 runs (99 to 104 atoms): 225 to 2,079 s each on 16 vCPUs (AMD EPYC, Intel Xeon).", "r²SCAN response to a field in VASP, 4 runs (99 atoms): 651 to 1,772 s each on 16 vCPUs (AMD EPYC).", "r²SCAN+rVV10 force constants in VASP, 4 runs (99 atoms): 480 to 721 s each on 16 vCPUs (AMD EPYC).", "r²SCAN+rVV10 elastic constants in VASP, 6 runs (99 to 104 atoms): 712 to 1,009 s each on 16 vCPUs (AMD EPYC).", "HSE06 levels in VASP, 4 runs (99 atoms): 113 to 203 s each on 16 vCPUs (AMD EPYC, Intel Xeon).", "r²SCAN optical spectrum in VASP, 4 runs (99 atoms): 406 to 826 s each on 16 vCPUs (AMD EPYC, Intel Xeon)."]}